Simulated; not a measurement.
{"formula": "C22H28MgN2O10", "space_group": "P-1", "property": "band gap", "method": {"name": "HSE06, without phonons or spin–orbit coupling, but for the values that name the coupling", "program": "dft", "known_error": ""}, "notes": ["HSE06's band edges were sought on its k-mesh, at points where the ground state's bands lie at or near their edges, and where its own levels pointed to a narrower gap. So a place that symmetry doesn't fix is usually taken from those bands, and is only rough.", "Coordinates of k are in the reciprocal axes of the conventional cell."], "structure": {"cell": {"a": 6.915, "b": 8.9, "c": 10.64, "alpha": 75.62, "beta": 73.63, "gamma": 69.21}, "sites": [["N", "2i", 0.1022, 0.2271, 0.9286], ["H", "2i", -0.021, 0.0788, 0.6165], ["H", "2i", 0.1305, 0.2611, 0.4309], ["H", "2i", 0.1237, 0.731, 0.6967], ["H", "2i", 0.1701, 0.7302, 0.2148], ["H", "2i", 0.1911, 0.9435, 0.7609], ["H", "2i", 0.198, 0.9834, 0.5388], ["H", "2i", 0.2774, 0.4898, 0.3852], ["H", "2i", 0.3352, 0.5841, 0.8673], ["H", "2i", 0.3676, 0.8963, 0.8421], ["H", "2i", 0.3413, 0.9549, 0.3171], ["H", "2i", 0.39, 0.2487, 0.5905], ["H", "2i", 0.4412, 0.3329, 0.0362], ["H", "2i", 0.4128, 0.6563, 0.5013], ["H", "2i", 0.485, 0.6749, 0.3253], ["Mg", "1a", 0, 0, 0], ["C", "2i", 0.0431, 0.361, 0.8362], ["C", "2i", 0.0615, 0.6299, 0.7137], ["C", "2i", 0.0812, 0.3651, 0.3557], ["C", "2i", 0.1057, 0.6299, 0.2354], ["C", "2i", 0.1271, 0.4936, 0.8107], ["C", "2i", 0.165, 0.4957, 0.3294], ["C", "2i", 0.2401, 0.2217, 0.9957], ["C", "2i", 0.2735, 0.4827, 0.8843], ["C", "2i", 0.2909, 0.0731, 0.1007], ["C", "2i", 0.3308, 0.3465, 0.9765], ["C", "2i", 0.4608, 0.7341, 0.4094], ["O", "2i", 0.1303, 0.0407, 0.6154], ["O", "2i", 0.2167, 0.9606, 0.1072], ["O", "2i", 0.226, 0.89, 0.8489], ["O", "2i", 0.2961, 0.8857, 0.4021], ["O", "2i", 0.4004, 0.0708, 0.1779]], "relaxed_in": "r²SCAN+rVV10", "starting_structure": "a measured one from the Crystallography Open Database"}, "values": {"band_gap_eV": 3.59, "gap_type": "indirect", "valence_top_at": "zone-boundary point k = (0, 0, 0.5)", "conduction_bottom_at": "zone-boundary point k = (0, 0.5, 0)", "least_direct_gap_eV": 3.66, "least_direct_gap_at": "near k = (0, 0.07, 0.29)", "band_gap_with_spin_orbit_eV": 3.59}, "ground_state": {"method": "r²SCAN+rVV10", "program": "dft", "energy_above_hull_meV_per_atom": 141, "band_gap_eV": 2.9, "magnetic_order": "none"}, "notes_on_the_results": {"notes": ["Spin–orbit coupling doesn't change the gap in r²SCAN on this structure, and so is taken not to change HSE06's.", "The remaining notes are on the crystal's structure and ground state.", "Its volume ends 7% smaller than in the measured structure from which it began. The calculation leaves out thermal and zero-point expansion."]}, "run_times": {"this_property": ["HSE06 single point with band energies (63 atoms, 18 k-points, bands at 9 k-points): 45 s on 32 vCPUs (Intel Xeon).", "r²SCAN single point, 2 runs (63 atoms): 7 s (18 k-points) and 28 s (72 k-points) on 16 vCPUs (Intel Xeon).", "r²SCAN single point with band energies, 2 runs (63 atoms, 18 k-points): 31 s (bands at 91 k-points) and 38 s (bands at 95 k-points) on 16 vCPUs (Intel Xeon).", "r²SCAN+SOC single point with band energies (63 atoms, 18 k-points, with a search for the band edges over many further k-points): 51 s on 16 vCPUs (Intel Xeon).", "Together these used 65 vCPU-minutes.", "Of these, the runs added for a study of the band edges with spin–orbit coupling (methods run: r²SCAN, r²SCAN+SOC) used 41 vCPU-minutes.", "A calculation may also rest on runs that weren't added for it."]}}